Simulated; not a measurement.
{"formula": "Cr3Ir", "space_group": "Pm-3n", "property": "relaxed structure and ground state", "method": {"name": "PBE", "program": "dft", "in_general": "The crystal is relaxed with density functional theory in a plane-wave PAW code, using PBE, a GGA functional, with spin. DFT starts from a learned potential's guess (PET-MAD or PET-OMat) where that lies near the starting structure, and from the starting structure too where the guess goes far. A few collinear magnetic orders are tried wherever a moment survives, and the relaxation keeps the starting symmetry unless such an order lowers it. All this is at 0 K, for perfectly ordered crystals, without zero-point energy, spin–orbit coupling, a Hubbard U or long-range dispersion forces."}, "values": {"volume_Å3_per_atom": 12.73, "density_g_per_cm3": 11.36, "formation_energy_eV_per_atom": -0.075, "band_gap_eV": 0.0, "magnetic_order": "antiferromagnetic", "net_spin_moment_μB_per_formula_unit": 0.0, "largest_atomic_spin_moment_μB": 1.04}, "structure": {"cell": {"a": 4.67}, "sites": [["Cr", "6c", 0.25, 0, 0.5], ["Ir", "2a", 0, 0, 0]], "relaxed_in": "PBE", "starting_structure": "a measured one from the Crystallography Open Database", "before_relaxation": {"space_group": "Pm-3n", "cell": {"a": 4.685}, "sites": [["Cr", "6c", 0.25, 0, 0.5], ["Ir", "2a", 0, 0, 0]]}}, "measured": ["Measured at an unlisted temperature: a = 4.685 Å (Flükiger et al., Journal of Physics and Chemistry of Solids 32, 459, 1971; COD 1524369). The relaxed volume is 1.0% smaller."], "notes_on_the_results": {"notes": ["Relaxed Cr₃Ir: space group Pm-3n, 8 atoms in the primitive cell, 12.73 Å³ per atom, 11.36 g/cm³", "Neighbours: Cr has 10 Cr (2 at 2.33 and 8 at 2.86 Å) and 4 Ir at 2.61 Å. Ir has 12 Cr at 2.61 Å [icosahedron].", "Formation energy: −0.075 eV per atom, from antiferromagnetic bcc Cr (space group Im-3m) and fcc Ir (space group Fm-3m).", "Magnetism: antiferromagnetic, with no net moment. Spins are opposed in all of the Cr–Cr pairs at 2.33 Å and in half at 2.86 Å. The spins form alternating (111) layers, 1.3 Å apart. The moments within atomic spheres, whose radii are about 0.4 of each atom's shortest bond and so grow with it, are Cr ±1.04 μB.", "This is the lowest state found from 18 collinear starts. On the structure relaxed from parallel spins, rougher runs with fewer k-points give the states these energies in meV per Cr, by the share of Cr–Cr pairs that are opposed: this order (all at 2.32 Å, half at 2.84 Å and none at 4.64 Å), −13.6; 2/3 at 2.32 Å, 1/3 at 2.84 Å and 2/3 at 4.64 Å (0.4 to 1.0 μB on Cr), −2.7; all at 2.32 Å and none at 4.64 Å (0.7 μB on only 1/3 of the Cr), −1.8; all at 2.32 Å and 2/3 at 4.64 Å (0.9 μB on only 1/3 of the Cr), −1.2; no moments, 0. With each relaxed and with the full k-points, this state lies 17.1 meV per Cr below the state without moments. The list leaves out further states, from −6.5 up.", "This order strains the crystal by up to 0.7%, which is averaged out in the structure above.", "Band gap (PBE): none, so it is a metal. The density of states at the Fermi level, averaged over about 0.1 eV, is 1.24 per eV per atom."]}, "run_times": {"this_calculation": ["PBE single point, 24 runs: from 3 s (8 atoms, 432 k-points, light settings) to 93 s (16 atoms, 250 k-points, spin-polarised, light settings) on 4 vCPUs, summing to 9.8 min.", "PBE relaxation, 2 runs (8 atoms, 500 k-points, 5 steps): 8 to 15 s each on 4 vCPUs (AMD EPYC).", "PBE relaxation, 2 runs (8 atoms, 500 k-points, spin-polarised): 10 s (6 steps) and 10 s (7 steps) on 16 vCPUs (AMD EPYC).", "PBE single point with band energies (8 atoms, 864 k-points, bands at 213 k-points, spin-polarised): 26 s on 16 vCPUs (Intel Xeon).", "Together these used 53 vCPU-minutes."]}}